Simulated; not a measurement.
{"formula": "RbK2MoO4", "space_group": "Fmm2", "property": "magnetic ground state among collinear orders", "method": {"name": "r²SCAN+U (U = 2.7 eV on Mo)", "program": "dft", "known_error": "On oxides and halides with a U in our tests, it told rightly whether a magnet has a net moment or is an antiferromagnet in 158 of 184, missed measured ordered moments by 0.3 μB on average, and gave an order to 10 of 11 that really have none. Its competing phases and elements may have used any of our builds. Put on one zero, their energies agreed within 0.13 meV per atom in nine of ten, but about one magnetic run in fifty ended in another state."}, "notes": ["The moments are spins alone, and a site's is that within a sphere whose radius is about 0.4 of its atom's shortest bond. That holds only a third to three quarters of a 4d or 5d ion's spin.", "A label such as O2 counts that element's sites, in the structure's order.", "The gap in r²SCAN+U may be too narrow, but a U on Mo or W can also open a gap in a crystal that is really a metal.", "A U can give moments to a compound with one d electron that really has none, as it does the metal SrVO₃, and VO₂, whose ions really pair."], "caution": "Some of these results are doubtful; see the notes after them.", "structure": {"cell": {"a": 8.407, "b": 9.897, "c": 7.488}, "sites": [["Rb", "4a", 0, 0, 0], ["K", "8b", 0.25, 0.25, 0.276], ["Mo", "4a", 0, 0, 0.4798], ["O", "8c", 0, 0.171, 0.5785], ["O", "8d", 0.1848, 0, 0.3494]], "relaxed_in": "r²SCAN+U (U = 2.7 eV on Mo)", "starting_structure": "a calculated one from the Alexandria database"}, "values": {"magnetic_order": "antiferromagnetic", "kind_of_order_is_decided_in_this_method": false, "net_moment_μB_per_formula_unit": 0.0, "site_moments_μB": {"Mo": [0.41, -0.41], "O2": [0.04, -0.04]}, "list_of_orders": [{"order": "the ground state's order (spins opposed in half of the Mo–Mo pairs at 5.63 Å and half at 6.21 Å)", "energy_meV_per_magnetic_atom": -0.4}, {"order": "spins opposed in all of the Mo–Mo pairs at 5.63 Å and none at 6.21 Å", "energy_meV_per_magnetic_atom": -0.4}, {"order": "spins opposed in none of the Mo–Mo pairs at 5.63 Å and all at 6.21 Å", "energy_meV_per_magnetic_atom": -0.2}, {"order": "spins opposed in all of the Mo–Mo pairs at 5.63 Å and all at 6.21 Å", "energy_meV_per_magnetic_atom": -0.1}, {"order": "parallel spins", "energy_meV_per_magnetic_atom": 0}]}, "ground_state": {"method": "r²SCAN+U", "program": "dft", "energy_above_hull_meV_per_atom": 13}, "notes_on_the_results": {"notes": ["By their coarse meshes of k-points, the list's energies can be several meV off.", "The lowest orders that were compared lie within 1 meV per magnetic atom of each other, so in this method the crystal would order only below about 10 K, if at all, unless other pairs of spins couple more strongly.", "The lowest calculated mixture of competing phases rests on the fitted energy of Mo, with which that metal's compounds are usually off by 0.1 eV for each of its atoms, and seldom by over 0.3. Alloys and other metal-rich compounds of Mo are left out in r²SCAN+U, and one of them might lower the mixture.", "The magnetic order is undecided, since the lowest states are too close to rank with confidence. One of them has a net moment of 1.0 μB per formula unit, and the values are for another. Spins are opposed in half of the Mo–Mo pairs at 5.63 Å and in half at 6.21 Å. The spins form alternating (111) layers, 4.9 Å apart.", "This is the lowest state found from ten collinear starts. The list's distances and energies, per Mo, are from rougher runs with fewer k-points, on the structure relaxed from parallel spins. With the full k-points, and relaxed only where that promised a gain, this state lies 0.4 meV per Mo below parallel spins. Relaxing this order promised next to no gain, so its structure is the one to which the parallel start relaxed. The gap depends on the order: in r²SCAN+U and on the same k-points, another state, with a net moment of 1.0 μB per formula unit, has a gap that is 0.15 eV narrower. The list leaves out the state without moments, which lies at +598.", "The electrons with a U may settle in several states, and this is the lowest that a search found in this cell."]}}